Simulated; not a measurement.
{"formula": "MgZnSnF6", "space_group": "P312", "property": "second-order optical susceptibility", "method": {"name": "r²SCAN perturbation theory to third order, for the electrons at low frequency with the ions held", "program": "The DFT code, with our own scripts for the figures over directions", "known_error": "In our tests on 17 crystals with gaps over 1.5 eV in r²SCAN, a main entry was typically 15% from the one measured with infrared light and at worst 3 times it, in NaNO₂, and small entries were far rougher."}, "notes": ["The response has local fields but no excitons, and keeps r²SCAN's own gap, which is about 4.4 eV on its k-mesh, though a mesh can miss the band edges.", "d is half of χ⁽²⁾, in Voigt's notation with x along a and z along c. Symmetry, and Kleinman's at low frequency, gives the entries that aren't listed, and all change sign in the inverted crystal.", "A powder's d is Kurtz and Perry's root mean square over orientations, which ignores phase matching. The largest d is a size, without its sign.", "Miller's ratio is the powder's d over the cube of the mean linear susceptibility.", "A direction in square brackets is a lattice vector's.", "The values leave out spin–orbit coupling.", "The remaining notes are on the crystal's structure and ground state.", "The gap of a halide in r²SCAN is typically 25 to 35% too narrow, by our tests."], "structure": {"cell": {"a": 5.294, "c": 5.104}, "sites": [["Mg", "1a", 0, 0, 0], ["Zn", "1c", "1/3", "2/3", 0], ["Sn", "1f", "2/3", "1/3", 0.5], ["F", "6l", 0.0284, 0.3273, 0.2137]], "relaxed_in": "r²SCAN", "starting_structure": "a calculated one from the Alexandria database"}, "values": {"powder_d_pm_per_V": 0.06, "largest_d_with_pump_and_harmonic_polarised_alike_pm_per_V": 0.09, "light_polarised_for_that_d": "along [1 −1 0]", "d_pm_per_V": {"d22": 0.09}, "refractive_indices_for_light_polarised": {"across c": 1.628, "along c": 1.642}, "miller_ratio_pm_per_V": 0.014}, "ground_state": {"method": "r²SCAN", "program": "dft", "energy_above_hull_meV_per_atom": 58, "magnetic_order": "none"}, "run_times": {"this_property": ["r²SCAN DFPT Raman tensors and χ⁽²⁾ with their ground state (9 atoms, 3×3×3 k-mesh, 6×6×6 k-mesh for the density and further k-points of its own for the field's response): 27 s on 16 vCPUs (AMD EPYC)."]}}